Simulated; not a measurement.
{"formula": "CePdZn", "space_group": "Pnma", "property": "electric field gradients and quadrupole couplings", "method": {"name": "r²SCAN", "program": "our DFT code", "known_error": "In our tests on 74 crystals, none a known magnet or with a U, 83 quadrupole couplings lay typically 10% from the measured ones, but small ones can be far off, and in four salts with nearly degenerate d orbitals Fe's Mössbauer splittings were mostly 1.6 to 3 times too large."}, "notes": ["The gradients are for atoms at rest. Vzz is the tensor's principal value of largest size. A coupling is the size of eQVzz/h, for the isotope's tabulated quadrupole moment Q (Stone, IAEA, INDC(NDS)-0833, 2021).", "Spin–orbit coupling is left out, which can move the gradients at and beside Ce. In our tests it moved some heavy elements' by next to nothing, and Bi's in Bi₂Se₃ by over half.", "The gradient at Pd is what is left of large parts that cancel. In our repeats of gradients over 0.3 × 10²¹ V/m² that passed our other checks, our DFT code's and VASP's sizes differed by over a quarter at 3 of 36 sites of Pd and 12 of 55 of Pt.", "The gradients are those of the magnetic state, whose order, uneven filling of the orbitals or slight distortion can give a site a gradient or an asymmetry that the structure's symmetry forbids. Where it makes a site's atoms differ, the largest is given. An NQR line leaves out the hyperfine field of that order, which would split it.", "The remaining notes are on the crystal's structure and ground state.", "r²SCAN leaves the 4f electron of trivalent Ce at the Fermi level, which can make an insulator a metal. A partly filled 4f shell has several states in r²SCAN, and a calculation can end in one that is up to 0.1 eV per atom above the lowest.", "r²SCAN can give a metal moments that are too large, or that the real one lacks, and can choose the wrong order."], "caution": "Some of these results are doubtful; see the notes after them.", "values": {"sites": {"Ce": {"Vzz_1e21_V_per_m2": null}, "Pd": {"Vzz_1e21_V_per_m2": 14.3, "asymmetry": 0.3, "isotope": "105Pd", "quadrupole_coupling_size_MHz": 229, "highest_NQR_line_MHz": 67.5}, "Zn": {"Vzz_1e21_V_per_m2": 2.45, "asymmetry": 0.6, "Vzz_axis": "towards a neighbouring Pd", "isotope": "67Zn", "quadrupole_coupling_size_MHz": 7.23, "highest_NQR_line_MHz": 2.04}}}, "structure": {"cell": {"a": 7.024, "b": 4.448, "c": 7.968}, "sites": [["Ce", "4c", 0.0317, 0.25, 0.1954], ["Pd", "4c", 0.2708, 0.25, 0.895], ["Zn", "4c", 0.1551, 0.25, 0.5705]], "relaxed_in": "r²SCAN", "starting_structure": "a calculated one from the Materials Project"}, "ground_state": {"method": "r²SCAN", "program": "our DFT code", "energy_above_hull_meV_per_atom": 0, "magnetic_order": "ferromagnetic", "kind_of_order_is_decided_in_this_method": false}, "notes_on_the_results": {"notes": ["In 10²¹ V/m², Vzz comes out as −6.0 (asymmetry 0.77) at Ce. That isn't given as a value, since the f shell may be partly filled, and this calculation can't be relied on for which of its orbitals are filled.", "At Pd, a coarser mesh of k-points may change the gradient by up to a quarter, or by 0.04 × 10²¹ V/m² where it is small.", "The remaining notes are on the crystal's structure and ground state.", "Learned potentials relaxed some other structures of this formula and put them higher, and DFT didn't calculate them, so one may still be lower.", "The magnetic order is undecided, since the lowest states are too close to rank with confidence."]}, "run_times": {"this_property": ["Our DFT code, r²SCAN single point with electric field gradients (12 atoms, 756 k-points, spin-polarised): 8.9 min on 32 vCPUs (AMD EPYC).", "Our DFT code, r²SCAN single point with electric field gradients (12 atoms, 360 k-points, spin-polarised): 4.9 min on 16 vCPUs (AMD EPYC).", "Together these used 6.1 vCPU-hours."]}}